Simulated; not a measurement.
{"formula": "ScNbPt2Sn2", "space_group": "Pmn2_1", "property": "large polarons", "method": {"name": "r²SCAN, by Fröhlich's model and Feynman's solution of it, from the band masses, the Born charges and the vibrations at Γ", "program": "dft", "known_error": "In our tests on six simple semiconductors and halides, the electrons' coupling lay within 20% of the value that follows from measurements in five (listed by Devreese, arXiv:cond-mat/0004497) and was half of it in CuCl (whose measured phonon we took from memory), and holes, edges of d or f bands and compounds of Pb, Bi or Po weren't tested."}, "notes": ["Spin–orbit coupling is left out. Where an edge is made of the levels of Pt or Sn, other than s levels, it can change that carrier's mass severalfold, and the other values change with the mass.", "Masses are in electron masses, at the polar phonons' energy from each band edge, and α is the Fröhlich coupling. The model leaves out short-range forces, which can trap a carrier whatever its α.", "Here k is in the reciprocal vectors of the cell that is given.", "The remaining notes are on the crystal's structure and ground state.", "In an intermetallic compound, boride, carbide or silicide of a transition metal, the gap in r²SCAN can be too wide as well as too narrow."], "caution": "Some of these results are doubtful; see the notes after them.", "values": {"electron_frohlich_coupling": 0.24, "electron_polaron_binding_meV": 6.2, "electron_polaron_mass_m_e": 0.73, "hole_frohlich_coupling": 0.279, "hole_polaron_binding_meV": 7.2, "hole_polaron_mass_m_e": 0.86, "mean_longitudinal_polar_phonon_meV": 26}, "structure": {"cell": {"a": 4.45, "b": 8.914, "c": 6.298}, "sites": [["Sc", "2a", 0, 0.1229, 0], ["Nb", "2a", 0, 0.6254, 0.009], ["Pt", "2a", 0, 0.3842, 0.2664], ["Pt", "2a", 0, 0.865, 0.2437], ["Sn", "2a", 0, 0.1219, 0.4953], ["Sn", "2a", 0, 0.6292, 0.5146]], "relaxed_in": "r²SCAN", "starting_structure": "a calculated one from the Open Quantum Materials Database"}, "ground_state": {"method": "r²SCAN", "program": "dft", "energy_above_hull_meV_per_atom": 14, "magnetic_order": "none"}, "notes_on_the_results": {"notes": ["ε∞ is 17.53 and ε₀ is 22.3, and 1/ε∞ − 1/ε₀, as a mean over directions, is 0.0122. The longitudinal polar modes that screen most lie between 22 and 30 meV.", "Electrons, at the zone-boundary point k = (0.5, 0, 0): the conductivity mass is 0.70, and α uses ⟨√m⟩² = 0.71, over 2 bands. Summed over the polar modes, α is 0.24, and with a mean phonon of 26 meV the length √(ħ/2mω) is 14.4 Å. The polaron is bound by 6.2 meV, and its mass is 0.73. By direction and band, the masses run from about 0.37 to 1.8 or more, so one mass stands for them only roughly.", "Holes, at the zone-boundary point k = (0, 0.5, 0): the conductivity mass is 0.82, and α uses ⟨√m⟩² = 0.95. Summed over the polar modes, α is 0.28, and with a mean phonon of 26 meV the length √(ħ/2mω) is 12.5 Å. The polaron is bound by 7.2 meV, and its mass is 0.86. With the band's anisotropy, the coupling is taken to add to the polaron's mass as α = 0.33 would in a round band. By direction and band, the masses run from about 0.43 to 2.6 or more, so one mass stands for them only roughly.", "With so narrow a calculated gap, ε∞ and a light band's mass can be far off, and the polarons' values with them.", "The remaining notes are on the crystal's structure and ground state.", "The crystal lies 14 meV per atom above another structure of this formula, one from our own calculations in space group I-42d."]}, "run_times": {"this_property": ["r²SCAN DFPT Γ-point phonons, permittivity and Born charges with their ground state (12 atoms, 96 k-points, further k-points of its own for the field's response): 2.0 min on 16 vCPUs (Intel Xeon).", "r²SCAN single point with band energies, 2 runs (12 atoms, 96 k-points, bands at 56 k-points): 37 s each on 4 vCPUs (Intel Xeon).", "Together these used 38 vCPU-minutes."]}}